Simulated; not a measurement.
{"formula": "SrCu2O3", "space_group": "Cmmm", "property": "Raman spectrum", "method": {"name": "harmonic modes at Γ, from force constants by displacements in r²SCAN", "program": "The DFT code, with our own scripts for the modes and their symmetries", "known_error": "In our tests on 11 magnets with a gap, ten of them with a U, half of 62 measured Raman lines were met within 1.2%, and nine in ten within 3.8%."}, "notes": ["Only a few kinds of bond are examined in naming a mode's motion, so it may also stretch others.", "The magnetic order has less symmetry than the atoms, and the modes are averaged over its domains, so any splitting that it causes is left out.", "Scattering by magnons is left out.", "The remaining notes are on the crystal's structure and ground state.", "The measured crystal that matches it was made under high pressure, and may be only metastable at normal pressure.", "r²SCAN can choose the wrong magnetic order, or give one to a crystal that really has none."], "caution": "The crystal's structure or ground state is in some doubt; see the notes after the results.", "values": {"lines_allowed_by_symmetry": 6, "strongest_line_cm-1": null, "strongest_line_percent_of_area": null, "strongest_line_efficiency_1e-9_per_cm_per_sr": null, "total_efficiency_1e-9_per_cm_per_sr": null, "lines": [{"frequency_cm-1": 135, "symmetry": "B3g", "kinetic_energy_and_motion": "Cu 94%"}, {"frequency_cm-1": 209, "symmetry": "B3g", "kinetic_energy_and_motion": "O 94%"}, {"frequency_cm-1": 225, "symmetry": "B1g", "kinetic_energy_and_motion": "Cu 91%"}, {"frequency_cm-1": 309, "symmetry": "Ag", "kinetic_energy_and_motion": "Cu 92%"}, {"frequency_cm-1": 542, "symmetry": "Ag", "kinetic_energy_and_motion": "O 92%; stretches Cu–O"}, {"frequency_cm-1": 550, "symmetry": "B1g", "kinetic_energy_and_motion": "O 91%; stretches Cu–O"}], "optical_modes_by_where_symmetry_allows_them": {"Raman": "2Ag + 2B1g + 2B3g", "infrared": "3B1u + 3B2u + 3B3u"}}, "structure": {"cell": {"a": 3.919, "b": 11.526, "c": 3.505}, "sites": [["Sr", "2a", 0, 0, 0], ["Cu", "4j", 0, 0.3347, 0.5], ["O", "2c", 0.5, 0, 0.5], ["O", "4j", 0, 0.1703, 0.5]], "relaxed_in": "r²SCAN", "starting_structure": "a calculated one from the Materials Project"}, "ground_state": {"method": "r²SCAN", "program": "dft", "energy_above_hull_meV_per_atom": 8, "magnetic_order": "antiferromagnetic"}, "notes_on_the_results": {"notes": ["The lines' areas aren't calculated. The DFT code gives a magnet's only in a GGA, and in PBEsol without a U this one has no gap, or almost none.", "A separate calculation of its harmonic spectrum, by frozen waves, found no imaginary mode at its own wavevectors.", "The remaining notes are on the crystal's structure and ground state.", "The crystal's relaxation began in space group Pmmn with 12 atoms in the primitive cell, and ended within 0.03 Å of the higher symmetry of space group Cmmm.", "Without a U, the gap in r²SCAN of a compound with moments on an open d shell can be several times too narrow."]}, "run_times": {"this_property": ["r²SCAN finite-difference Γ-point phonons with their ground state (24 atoms, 72 k-points, spin-polarised): 8.5 min on 16 vCPUs (AMD EPYC).", "PBEsol single point (24 atoms, 30 k-points, spin-polarised): 20 s on 4 vCPUs (AMD EPYC).", "Together these used 2.3 vCPU-hours."]}}